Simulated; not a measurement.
{"property": "adsorption energy", "adsorbate": "N2", "adsorbate_name": "nitrogen", "adsorbate_formula": "N2", "surface": "W(110), with half a layer of O in threefold hollows (2×1)", "series": ["Adsorption of light diatomic gases on W(110), with half a layer of O in threefold hollows (2×1), changing the molecule", "Adsorption of N2 on metals with adsorbed O, changing the metal, with its usual cover of O"], "definition": "The energy of the slab with one adsorbate, less those of the relaxed clean slab and the free adsorbate, so that a negative one means binding. It has no zero-point, thermal or spin–orbit term.", "method": "Plane-wave PAW DFT, with a dipole correction and Gaussian smearing of 0.2 eV, extrapolated to none. r²SCAN+rVV10 relaxed the slabs at a cutoff of 570 eV with a Γ-centred 3×3 mesh. rev-vdW-DF2, vdW-DF2 and RPBE each relaxed the lowest structure and its references again, with no search of its own (so a looser form may be lower in it) and with the slab scaled to its own lattice, at 510 eV (570 for vdW-DF2). The free adsorbate is in a box, at Γ with 0.01 eV of smearing. The DFT code's cutoffs are the middle of a smooth edge, and its single points have its search for lower electronic states. The slab's runs have no spin.", "slab": "The slab was cut from the bulk crystal, with 4 atomic layers. The lowest 2 are held at the bulk's places. Its cell has 64 W and 8 O, and one adsorbate on one side, which is 0.88 per nm².", "search": "The learned potential PET-MAD with D3 and another learned potential proposed poses from 208 starts and 24 further moves. DFT took a few steps in 10 trials, and went on to relax 5. The search was for the whole molecule, and didn't look for its reactions, whose products may lie much lower. Starts were put in contact, so a barrier may lie between the gas and a structure here.", "known_errors": "This sort of face wasn't checked against measurements. On others r²SCAN+rVV10 mostly bound small adsorbates too strongly, with mean errors of 23% for atoms, radicals and CO on bare metals, 31% for other molecules there and 41% on bare conducting compounds. Against the RPA on its own structures, on Cu, Ru, Mo and TiN, r²SCAN+rVV10 bound molecules more strongly by 0.42 eV on average (44%, in 38 cases), and atoms and radicals by 0.45 eV (12%, in 17). rev-vdW-DF2 did so by 21% and 13%. In 70 random cases, two searches that were at least as thorough as this one differed by over 0.05 eV in five (by up to 1.2 eV, or about 50%), and in a sixth only one of them found a minimum with the molecule whole. So a lower structure is missed in a few per cent or more. In 25 cases, 1.3 to 2 times the area moved the energy by 0.02 eV on average (1%), and 0.19 at most. On ten metallic faces two more held layers moved CO's and O's energies by 0.06 eV on average (2%), and by 0.13 at most.", "adsorption_energy_eV": {"r²SCAN+rVV10": -0.37, "rev-vdW-DF2": -0.33, "vdW-DF2": -0.09, "RPBE": 0.1}, "agreement": "The functionals disagree on the sign, which is negative only in r²SCAN+rVV10, rev-vdW-DF2 and vdW-DF2. They span 0.47 eV, or 127% of r²SCAN+rVV10's value.", "in_r²SCAN+rVV10": {"geometry": {"about": "A bond here is a distance within 0.4 Å of the sum of two covalent radii, or 0.3 Å with H.", "binding": "1 of its N is bonded to 1 W of the surface.", "bonds_to_the_surface": {"adsorbate N to surface W (which had 1 O among its neighbours)": {"ang": [2.13], "bond_index_ICOBI": [0.46]}}, "height_of_its_lowest_N_over_the_outermost_O_ang": 0.98, "its_most_changed_bonds_free_and_adsorbed_ang": {"N–N": [[1.092, 1.109]]}, "largest_move_in_the_slab_but_for_H_ang": {"O": 0.14}, "shortest_distance_to_its_periodic_images_ang": 10.78}, "parts_of_the_energy_eV": {"straining_the_slab": 0.22, "straining_the_adsorbate": 0.02, "joining_the_two_in_those_shapes": -0.61}, "rVV10's_term_within_the_whole_eV": -0.18, "bader_charges_e": {"net_on_the_adsorbate's_atoms": -0.22, "at_its_closest_bonds_before_and_after": {"adsorbate N": [0.0, -0.33], "surface W (which had 1 O among its neighbours)": [0.38, 0.56]}}, "dipole_of_the_free_adsorbate_debye": 0.0, "work_function_clean_and_covered_eV": [5.13, 5.12], "d_band_centre_of_the_clean_site_from_the_fermi_level_eV": {"W": -0.18}, "vibrations": {"about": "Harmonic and unscaled. The slab is fixed. Modes against the surface are rough, and those under 100 cm⁻¹ aren't listed.", "free_per_cm": [2430], "adsorbed_per_cm": [2203, 385, 329, 262], "change_of_zero_point_energy_on_adsorption_eV": 0.06}, "other_relaxed_structures": [{"binding": "2 of its N are each bonded to 2 W of the surface.", "closest_bonds": ["adsorbate N to surface W (which had 1 O among its neighbours), 1.98 Å", "adsorbate N to surface W (which had 1 O among its neighbours), 2.06 Å"], "energy_from_the_same_zero_eV": -0.31}, {"binding": "1 of its N is bonded to 3 W of the surface; 1 of its N is bonded to 2 W of the surface.", "closest_bonds": ["adsorbate N to surface W (which had 1 O among its neighbours), 1.96 Å", "adsorbate N to surface W (which had 2 O among its neighbours), 2.16 Å"], "energy_from_the_same_zero_eV": -0.28}, {"binding": "No atom of it is within bonding distance of the surface, and it has no ordinary hydrogen bond.", "energy_from_the_same_zero_eV": -0.14}], "structure": {"about": "In Å, from the slab's nearest atom, with z along the outward normal.", "cell_ang": [[10.951, 0.0, 0.0], [-3.65, 10.325, 0.0], [0.0, 0.0, 25.0]], "adsorbate": ["N -0.73 -0.29 3.14", "N -0.51 -0.22 2.05"], "nearest_atoms_of_the_slab": ["W 0.00 0.00 0.00", "O 1.61 0.92 1.10", "W -2.63 -0.08 -0.09", "O -3.08 -1.73 1.07", "O 2.40 -1.72 1.08", "W -1.68 -2.66 -0.08", "W 0.96 -2.55 -0.11", "W -0.86 2.63 -0.13", "O -4.00 0.86 1.07", "O 0.57 3.44 1.07"]}}, "as_the_other_functionals_relaxed_it": {"rev-vdW-DF2": {"lattice_longer_by_percent": 0.3, "bond_from_its_N_to_W_ang": 2.12}, "vdW-DF2": {"lattice_longer_by_percent": 2.7, "bond_from_its_N_to_W_ang": 2.24}, "RPBE": {"lattice_longer_by_percent": 1.1, "bond_from_its_N_to_W_ang": 2.15}}, "orbital_levels_from_the_vacuum_eV": {"about": "An empty level within 1.2 eV of the vacuum is left out.", "r²SCAN+rVV10": {"free_adsorbate": {"highest_filled": -10.7, "lowest_empty": -1.54}}}, "runs_below": "They are those on the slab with its adsorbate, and any that ran out of memory. The references' had like inputs, and are left out with their warnings. The first steps were stopped after six on purpose, which the DFT code can call a failure.", "run_times": ["relaxations with a learned potential, and not DFT (74 atoms): 15 s on one shared H100.", "search for poses with the learned potential PET-MAD-S 1.6.0 and D3 (74 atoms): 325 s on 16 vCPUs (Intel Xeon).", "r²SCAN+rVV10 first steps from several poses in the DFT code, 3 runs (74 atoms): 725 to 2,510 s each on 8 vCPUs (AMD EPYC, Intel Xeon).", "r²SCAN+rVV10 relaxation, 4 runs (74 atoms): 233 to 1,185 s each on 8 vCPUs (Intel Xeon).", "r²SCAN+rVV10 forces at displaced structures, for vibrations, in the DFT code (74 atoms): 4,116 s on 8 vCPUs (Intel Xeon).", "run in the DFT code that needed more memory, 2 runs: 485 to 812 s each on 8 vCPUs (AMD EPYC, Intel Xeon).", "r²SCAN+rVV10 single point (74 atoms): 264 s on 16 vCPUs (AMD EPYC).", "r²SCAN+rVV10 single point, 3 runs (74 atoms): 321 to 616 s each on 8 vCPUs (AMD EPYC, Intel Xeon).", "rev-vdW-DF2 relaxation (74 atoms): 359 s on 8 vCPUs (AMD EPYC).", "rev-vdW-DF2 single point (74 atoms): 92 s on 8 vCPUs (AMD EPYC).", "vdW-DF2 relaxation (74 atoms): 622 s on 8 vCPUs (Intel Xeon).", "vdW-DF2 single point (74 atoms): 145 s on 8 vCPUs (AMD EPYC).", "RPBE relaxation (74 atoms): 230 s on 8 vCPUs (AMD EPYC).", "RPBE single point (74 atoms): 189 s on 8 vCPUs (Intel Xeon)."]}